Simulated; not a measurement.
{"property": "how strain changes a point defect's energies", "host": "hcp Ti", "formula": "Ti", "defect": "Ir on a site of Ti", "symbol": "Ir_Ti", "method": "Plane-wave PAW DFT, in a supercell of 96 sites with 6×6×4 k-points, Methfessel–Paxton smearing of 0.2 eV and the defect's own symmetry, at 0 K and without vibrations, dispersion or spin–orbit coupling. It started on that site and was rattled and relaxed, and no other site was searched. PBEsol relaxed the atoms to 0.005 eV/Å without strain, and to 0.01 at each strain of the series. r²SCAN and RPBE each moved the atoms again, without strain. Each method has its own lattice and elastic constants, and its cutoff's middle is 390 eV in PBEsol, 570 eV in r²SCAN and 390 eV in RPBE. Each relaxed cell was searched for lower electronic states of that symmetry. A strained one starts from the unstrained structure and magnetic order, so another form may come lower under strain. Dipoles come from the stress less the perfect supercell's, averaged over the defect's own symmetry.", "known_error": "On about 4×4×4 k-points the main method (PBEsol, or RPBE in Fe, Co and Ni) missed 63 measured volumes of solutes and vacancies in elemental metals by just over 25% of their mean size on average, with every clear sign right, which narrowly fails a mark that was set beforehand. It was worst in iron and for both vacancies that were checked, whose contractions came out about twice the measured ones. No compound was checked. The series' departures from straight lines depend on the k-mesh, and are unsure.", "definitions": "Strain and stress are positive in tension. The conventional cell's a lies along x and its b in the plane of x and y, and tensors are listed as xx, yy, zz, yz, xz and xy. The elastic dipole is minus the formation energy's slope in the strain, with the atoms' chemical potentials fixed. The relaxation volume is that energy's slope in the pressure, where 1 Å³ is 6.24 meV/GPa. It's the crystal's change of volume at a fixed number of sites. An atom's listed neighbours are only its nearest, and may leave out bonds that are over about a tenth longer. Under biaxial strain the crystal is a film on the named plane with a free face, and under uniaxial stress a bar along the named direction with free sides, both by linear elasticity. Slopes are for the printed orientation under each equivalent plane or direction. The series takes at each sign the one that lowers the energy most, as if the defect could turn.", "notes": ["In this host the slopes under biaxial strain or uniaxial stress may depend on the k-mesh. In three of eight repeats on a finer k-mesh in non-cubic metals, a single defect's slope under biaxial strain or uniaxial stress moved by 12 to 17%, while its volume held."], "host_crystal": {"space_group": "P6_3/mmc", "a_b_c_Å": {"PBEsol": [2.901, 2.901, 4.589], "r²SCAN": [2.936, 2.936, 4.637], "RPBE": [2.967, 2.967, 4.695]}, "volume_per_atom_Å3": {"PBEsol": 16.72, "r²SCAN": 17.3, "RPBE": 17.89}, "bulk_modulus_GPa": {"PBEsol": 120, "r²SCAN": 118, "RPBE": 106}, "elastic_constants_in_PBEsol_GPa": {"C11": 178, "C12": 95, "C13": 82, "C33": 201, "C44": 41, "C66": 41}}, "structure_in_PBEsol": {"point_group_within_0.04_Å": "mm2", "in_words": "One Ir has 6 Ti at 2.58 to 2.72 Å, and lies 0.45 Å from a site of Ti, which in the perfect crystal has 12 neighbours at a mean 2.87 Å.", "nearest_atoms_Å": ["Ir 0.00 0.00 0.00", "Ti -1.11 2.33 0.00", "Ti -2.57 -0.20 0.00", "Ti 0.44 1.43 2.27", "Ti -1.02 -1.10 2.27", "Ti 0.44 1.43 -2.27", "Ti -1.02 -1.10 -2.27"]}, "elastic_dipole_eV": {"PBEsol": [-5.7, -0.7, -4.0, 0.0, 0.0, 4.4], "r²SCAN": [-5.0, -1.0, -4.4, 0.0, 0.0, 3.5], "RPBE": [-4.5, -0.9, -4.0, 0.0, 0.0, 3.2]}, "relaxation_volume_Å3": {"PBEsol": -4.6, "r²SCAN": -4.8, "RPBE": -4.7}, "slopes_of_the_formation_energy": {"meV_per_%_of_biaxial_strain": {"(0 0 1)": {"PBEsol": 31, "r²SCAN": 26, "RPBE": 24}}, "meV_per_%_of_strain_under_uniaxial_stress": {"[1 0 0], [0 1 0]": {"PBEsol": 45, "r²SCAN": 36, "RPBE": 33}, "[1 1 0]": {"PBEsol": -63, "r²SCAN": -48, "RPBE": -43}}}, "agreement_of_the_methods": "Each of the defect's volumes and slopes has 3 methods. Of the 4 that aren't close to zero, they agree on every sign, and their range is a median 25% of the largest size.", "series_in_PBEsol": {"hydrostatic_pressure": {"volume_change_%": [-1.5, 0.0, 1.5], "pressure_GPa": [1.85, 0.0, -1.74], "defect": {"change_in_formation_energy_meV": [-53, 0, 51], "mean_distance_from_Ir_to_its_6_nearest_Ti_Å": [2.67, 2.674, 2.678]}}, "biaxial_strain_on_(0 0 1)": {"strain_%": [-2.0, -1.0, 0.0, 1.0, 2.0], "stress_GPa": [-4.26, -2.1, 0.0, 2.02, 3.93], "volume_change_per_unit_strain": 1.18, "defect": {"change_in_formation_energy_meV": [-83, -37, 0, 23, 26], "mean_distance_from_Ir_to_its_6_nearest_Ti_Å": [2.695, 2.684, 2.674, 2.664, 2.655]}}, "uniaxial_stress_along_[1 0 0]_unless_another_is_named": {"strain_%": [-1.0, 0.0, 1.0], "stress_GPa": [-1.24, 0.0, 1.11], "volume_change_per_unit_strain": 0.34, "defect": {"direction": ["[1 0 0]", null, "[1 1 0]"], "change_in_formation_energy_meV": [-56, 0, -71], "mean_distance_from_Ir_to_its_6_nearest_Ti_Å": [2.679, 2.674, 2.669]}}}, "run_times": ["PBEsol relaxation, in the DFT code (96 atoms): 231 s on 32 vCPUs (Intel Xeon).", "PBEsol relaxation and search for lower states of the perfect supercell, in the DFT code (96 atoms): 93 s on 32 vCPUs (AMD EPYC).", "PBEsol relaxation and search for lower states, in the DFT code (96 atoms): 884 s on 32 vCPUs (AMD EPYC 9755).", "PBEsol relaxations and searches for lower states under strain of the perfect supercell, in the DFT code, 4 runs (96 atoms): 123 to 319 s each on 32 vCPUs (AMD EPYC).", "PBEsol relaxations and searches for lower states under strain, in the DFT code, 3 runs (96 atoms): 910 to 3,969 s each on 32 vCPUs (AMD EPYC, Intel Xeon).", "r²SCAN relaxation and search for lower states of the perfect supercell, in the DFT code (96 atoms): 184 s on 32 vCPUs (Intel Xeon).", "r²SCAN relaxation and search for lower states, in the DFT code (96 atoms): 1,318 s on 32 vCPUs (AMD EPYC).", "RPBE relaxation and search for lower states of the perfect supercell, in the DFT code (96 atoms): 54 s on 32 vCPUs (AMD EPYC).", "RPBE relaxation and search for lower states, in the DFT code (96 atoms): 618 s on 32 vCPUs (Intel Xeon)."]}